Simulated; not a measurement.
{"formula": "C4H8ClF2NO2", "space_group": "P2_1/c", "property": "Bader charges", "method": {"name": "r²SCAN+rVV10, with Bader's analysis of the density", "program": "our DFT code", "known_error": "In our tests on over 100 crystals, our DFT code's and VASP's mean charges of an element differed by 0.01 e in the median, and by about 0.3 e at most, in perchlorates, where our DFT code's match a calculation with all the electrons."}, "notes": ["Sites are numbered by element in the order of the structure's list, and are given only where an element's atoms differ by 0.05 e or more.", "A Bader charge is not an oxidation state: in a salt it's usually smaller, and in an alloy it also counts how the atoms share the space.", "Our own script averages the atoms' charges, and gives any maximum of the density on a bond between two like atoms of a non-metal or metalloid to those atoms.", "The remaining notes are on the crystal's structure and ground state.", "In a crystal of molecules, the gap in r²SCAN+rVV10 was typically 35 to 45% narrower than by G₀W₀ in our tests."], "structure": {"cell": {"a": 4.658, "b": 15.775, "c": 8.844, "beta": 96.97}, "sites": [["C", "4e", 0.062, 0.1404, 0.0571], ["C", "4e", 0.172, 0.1942, 0.9358], ["C", "4e", 0.2895, 0.0941, 0.1612], ["C", "4e", 0.3232, 0.1458, 0.8218], ["H", "4e", -0.0133, 0.2275, 0.875], ["H", "4e", 0.0126, -0.0019, 0.2238], ["H", "4e", 0.0459, 0.0779, 0.3465], ["H", "4e", 0.314, 0.0095, 0.3428], ["H", "4e", 0.317, 0.243, 0.9886], ["H", "4e", 0.4111, 0.0523, 0.0949], ["H", "4e", 0.4353, 0.1398, 0.2224], ["H", "4e", 0.4365, 0.664, 0.8368], ["O", "4e", 0.3104, 0.0691, 0.803], ["O", "4e", 0.4743, 0.1968, 0.7442], ["N", "4e", 0.1579, 0.0423, 0.2739], ["Cl", "4e", 0.268, 0.6134, 0.0045], ["F", "4e", 0.0939, 0.6911, 0.3561], ["F", "4e", 0.1387, 0.5827, 0.5098]], "relaxed_in": "r²SCAN+rVV10", "starting_structure": "a measured one from the Crystallography Open Database"}, "values": {"mean_charges_e": {"C": 0.78, "H": 0.33, "O": -1.24, "N": -1.14, "Cl": -0.76, "F": -0.68}, "charges_of_unlike_sites_e": {"C1": 1.12, "C2": -0.02, "C3": 0.31, "C4": 1.7, "H1": 0.13, "H2": 0.51, "H3": 0.49, "H4": 0.5, "H5": 0.11, "H6": 0.12, "H7": 0.13, "H8": 0.62}, "mean_basin_volumes_Å3": {"C": 6.4, "H": 3.8, "O": 16.0, "N": 12.3, "Cl": 34.6, "F": 13.4}}, "ground_state": {"method": "r²SCAN+rVV10", "program": "our DFT code", "energy_above_hull_meV_per_atom": 147, "magnetic_order": "none"}, "notes_on_the_results": {"notes": ["The remaining notes are on the crystal's structure and ground state.", "Its volume ends 5% smaller than in the measured structure from which it began. The calculation leaves out thermal and zero-point expansion."]}, "run_times": {"this_property": ["Our DFT code, r²SCAN+rVV10 single point with Bader charges (72 atoms, 64 k-points): 50 s on 16 vCPUs (Intel Xeon)."]}}